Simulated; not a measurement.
{"formula": "SrMg5Br12", "space_group": "C2/m", "property": "band gap", "method": {"name": "HSE06, without phonons or spin–orbit coupling, but for the values that name the coupling", "program": "dft"}, "notes": ["Whether the gap is direct is left open, since the calculated cell is nearly 3 copies of a smaller one, whose bands it folds together.", "The change that spin–orbit coupling makes to the gap is from HSE06 made self-consistent with it."], "structure": {"cell": {"a": 6.826, "b": 11.823, "c": 12.738, "beta": 100.3}, "sites": [["Sr", "2a", 0, 0, 0], ["Mg", "2d", 0, 0.5, 0.5], ["Mg", "4g", 0, 0.3333, 0], ["Mg", "4h", 0, 0.1666, 0.5], ["Br", "4i", 0.1267, 0, 0.3823], ["Br", "4i", 0.3282, 0, 0.8743], ["Br", "8j", 0.1284, 0.3337, 0.3843], ["Br", "8j", 0.2271, 0.1851, 0.1258]], "relaxed_in": "r²SCAN+rVV10", "starting_structure": "a calculated one from the Alexandria database"}, "values": {"band_gap_eV": 5.39, "gap_type": null, "least_direct_gap_eV": null, "band_gap_with_spin_orbit_eV": 5.27}, "ground_state": {"method": "r²SCAN+rVV10", "program": "dft", "energy_above_hull_meV_per_atom": 33, "band_gap_eV": 4.92, "magnetic_order": "none"}, "notes_on_the_results": {"on_the_method": {"known_error": "In our tests on ten ionic halides to which it gave 4 to 6 eV, HSE06 was 1.1 to 2.6 eV narrower than the measured band gap."}}, "run_times": {"this_property": ["HSE06 single point with band energies (18 atoms, 12 k-points, bands at 4 k-points): 19 s on 16 vCPUs (Intel Xeon).", "r²SCAN+SOC single point with band energies (18 atoms, 12 k-points, with a search for the band edges over many further k-points): 21 s on 16 vCPUs (Intel Xeon).", "HSE06+SOC single point (18 atoms, 12 k-points): 92 s on 16 vCPUs (Intel Xeon).", "r²SCAN single point (18 atoms, 24 k-points): 12 s on 4 vCPUs (Intel Xeon).", "r²SCAN single point (18 atoms, 105 k-points): 10 s on 16 vCPUs (Intel Xeon).", "r²SCAN single point with band energies (18 atoms, 24 k-points, bands at 67 k-points): 13 s on 16 vCPUs (Intel Xeon).", "r²SCAN single point with band energies (18 atoms, 24 k-points, bands at 5 k-points): 17 s on 4 vCPUs (Intel Xeon).", "Together these used 43 vCPU-minutes."]}}